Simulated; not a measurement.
{"formula": "Na3La9O3(BO3)8", "space_group": "P-62m", "property": "surface energy and band edges", "of": {"face": "(1 0 -1 0)", "termination": "half a plane of O, with 2 La at 1.16 Å beneath it as cut"}, "method": {"name": "r²SCAN on a slab, with HSE06 for the band edges that are marked so", "program": "dft", "known_error": "In our tests on ten faces, ionisation energies were on average 0.4 eV off in HSE06 and 0.8 in r²SCAN, and up to 1.1 and 1.7 too low (MgO), and seven faces' affinities 0.3 and 0.4 eV off on average, and up to 0.9 and 1.2; the surface energy is untested."}, "notes": ["The band edges are the crystal's own, and leave out the face's states in the gap.", "The cut leaves half of one plane on each side, and a face that ends in a whole plane can have very different values.", "The cut breaks 18.1 La–O (2.45 to 2.68 Å), 5.2 Na–O (2.48 to 2.65 Å) and 2.6 B–O (1.37 Å) bonds per nm², for the two new faces together.", "The slab is bare and stoichiometric. A learned potential (PET-OMat) chose its cut and starting positions, from which r²SCAN relaxed it, with its middle held. A reconstruction may have been missed.", "The remaining notes are on the crystal's structure and ground state.", "The gap in r²SCAN is typically 20 to 30% too narrow, by our tests."], "caution": "Some of these results are doubtful; see the notes after them.", "structure": {"cell": {"a": 8.901, "c": 8.697}, "sites": [["Na", "3f", 0.3342, 0, 0], ["La", "3g", 0.2832, 0, 0.5], ["La", "6i", 0.652, 0, 0.2331], ["B", "2c", "1/3", "2/3", 0], ["B", "2e", 0, 0, 0.2081], ["B", "4h", "1/3", "2/3", 0.3227], ["O", "3g", 0.7427, 0, 0.5], ["O", "6i", 0.1552, 0, 0.2106], ["O", "6j", 0.1833, 0.6781, 0], ["O", "12l", 0.1794, 0.5134, 0.3169]], "relaxed_in": "r²SCAN", "starting_structure": "a measured one from the Crystallography Open Database", "slab": {"atoms": 141, "thickness_A": 23.1, "surface_cell": {"a": 8.7, "b": 8.9, "gamma": 90.0}}}, "values": {"surface_energy_J_per_m2": 1.28, "ionisation_energy_eV": 6.13, "electron_affinity_eV": 1.59, "ionisation_energy_hse06_eV": 6.93, "electron_affinity_hse06_eV": 1.23, "gap_at_face_eV": 3.8, "filled_surface_states_above_valence_top_eV": 0.34, "empty_surface_states_below_conduction_bottom_eV": 0.4, "tensile_surface_stress_averaged_over_directions_N_per_m": -0.7, "outer_atoms_move_out_from_slab_middle_A": {"O": {"least": -0.5, "greatest": -0.04}}}, "ground_state": {"method": "r²SCAN", "program": "dft", "energy_above_hull_meV_per_atom": 0, "magnetic_order": "none"}, "notes_on_the_results": {"notes": ["Relaxing forms new B–O bonds of 1.42 Å in place of severed ones.", "It moves O atoms by up to 1.8 Å, so the values are of a face that has rearranged, and may no longer end as it was cut."]}, "run_times": {"this_property": ["The learned potential PET-OMat, first guess at the structure, which DFT may not use (47 atoms): 15 s on 4 vCPUs (AMD EPYC).", "The learned potential PET-OMat, screening and relaxations of candidate slabs, 7 runs: from 9 s (at most 128 atoms) to 12 min (at most 200 atoms, 8 faces) on 16 vCPUs, summing to 29 min.", "r²SCAN relaxation in a fixed cell, 4 runs (cell with vacuum): from 85 s (94 atoms, 4 k-points, 8 steps) to 4.0 min (235 atoms, 2 k-points, 8 steps) on 16 vCPUs (Intel Xeon), summing to 10 min.", "r²SCAN single point, 16 runs: from 31 s (47 atoms, 42 k-points) to 20 min (235 atoms, 25 k-points, cell with vacuum) on 16 vCPUs (Intel Xeon), summing to 79 min.", "r²SCAN single point, 4 runs (47 atoms): from 41 s (3×3×3 k-mesh) to 83 s (30 k-points) on 4 vCPUs (Intel Xeon), summing to 4.3 min.", "r²SCAN single point with band energies, 2 runs (cell with vacuum): 5.3 min (141 atoms, 9 k-points, bands at 20 k-points) and 18 min (235 atoms, 6 k-points, bands at 14 k-points) on 16 vCPUs (Intel Xeon).", "r²SCAN single point with band energies (47 atoms, 3×3×3 k-mesh, bands at 1 k-point): 43 s on 4 vCPUs (Intel Xeon).", "HSE06 single point, 3 runs: from 67 s (47 atoms, 3×3×3 k-mesh) to 12 min (141 atoms, 2 k-points, cell with vacuum) on 16 vCPUs (Intel Xeon), summing to 17 min.", "Together these used 42 vCPU-hours.", "These runs were for 5 cuts of its faces together."]}}